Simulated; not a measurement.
{"title": "On amorphous HfO₂ with 6.7 F per nm², Zn(C₂H₅)₂ hands one C₂H₅ to one Hf atom, and leaves with one of the surface's halogen atoms", "sort": "barrier of a ligand exchange", "process": "A model of a step in thermal atomic layer etching. Materials and reagents are varied systematically, so this pair needn't be a known or workable etch.", "equation": "F* + Zn(C₂H₅)₂ → C₂H₅* + ZnF(C₂H₅)", "notation": "A star marks what is bound to the surface. Each gas is the one written molecule, though some would condense or form dimers, as those of Al and Ga do strongly.", "surface": "amorphous HfO₂ with 6.7 F per nm². The reacting atom is one of the top Hf atoms, chosen for its bonds to F. It starts with 5 F and 1 O as neighbours, of which 1 F is terminal. Only paths that hand the ligand to that atom were searched. A deeper search found a form 0.21 eV lower in r²SCAN+rVV10, from which no path was sought.", "series": [{"series": "On fluorides and fluorinated surfaces, Zn(C₂H₅)₂ hands one C₂H₅ to a metal atom, and leaves with one of the surface's halogen atoms", "what_changes": "the surface", "here": "amorphous HfO₂ with 6.7 F per nm²"}, {"series": "On surfaces of HfO₂ that end in a halide, Zn(C₂H₅)₂ hands one C₂H₅ to a metal atom, and leaves with one of the surface's halogen atoms", "what_changes": "the face or the site", "here": "amorphous HfO₂ with 6.7 F per nm²"}], "method": {"slab": "The slab was cut from a glass that the learned potential PET-MAD-S 1.6 quenched from the melt, and that r²SCAN+rVV10 relaxed to zero stress. Its lower part is held, and carries three split water molecules. That potential placed the water, and annealed the slab, and r²SCAN+rVV10 then chose among several forms. The top's F atoms took the places of the hydroxyls from four split water molecules. For this record DFT relaxed all but the 49 held atoms of the slab's 97 (Hf₂₈H₆O₅₅F₈), in a periodic cell of 11.05 by 10.82 Å at 92° (1.19 nm²) that is 30 Å high.", "dft": "Plane-wave PAW DFT, with a cutoff of 570 eV (around which the plane waves fade out), the Γ point alone, Gaussian smearing of 0.02 eV and a dipole correction. Each gas is one molecule in a box, at the same cutoff. Structures were converged on r²SCAN+rVV10's own forces, to 0.03 eV/Å unless a doubt says otherwise, by our optimiser, in which a learned potential only chooses the next point. Each energy is then a single point with a search for lower electronic states, magnetic ones included. The values in HSE06-D3(BJ), rev-vdW-DF2, RPBE and ωB97M-V are such single points on r²SCAN+rVV10's structures, and not those methods' own minima or saddles. RPBE has no dispersion term, so can put a state that dispersion binds, as it does a large adsorbed molecule, far too high.", "search": "Paths were searched with the potential PET-MAD (PET-MAD-S 1.6, learned from r²SCAN without spin), with D3(BJ) added. From 22 choices of reacting atoms it relaxed 288 poses with the bonds half made, tried to climb from 59 of them to saddles, and drove the bonds from 20 other starts, and found 47 paths, repeats included. The choices were of these sorts: Zn goes to a terminal F of the same Hf atom; Zn goes to a bridging F of the same Hf atom; Zn goes to a bridging F that isn't bonded to that Hf atom. 3 of the lowest paths were then tried in DFT. The record gives one that runs downhill from the gas if there is one, and otherwise the lowest, preferring those without side reactions. Each saddle has a negative curvature in DFT, and was followed down on both sides. A lower path, or another reaction altogether, may exist. Any barrier between the gas and the path's start wasn't searched for in DFT. Where a path's products lie above its saddle, it was ranked mostly by their energy in the potential. The potential also searched for deeper bound states, from about 30 starts in which the ligand had already passed. In r²SCAN+rVV10, none had a rise to the products over 0.1 eV above the path's largest.", "zero_point_terms": "They are harmonic, from the vibrations of 18 atoms at and around the reacting bonds, with all the others held. None is given for a value whose free molecule isn't wholly among those atoms.", "warnings": "The optimiser's points go through the program's interface for dynamics, which can warn of a trajectory's energy whenever the search jumps to an unrelated structure. A real change of electronic state at a given structure shows against its single point, and is then listed as a doubt."}, "known_errors": ["This sort missed our check against the temperatures at which chlorosilanes begin to exchange Cl for F on fluoride powders, which tests only an order. Over 14 cases, the path's highest point over the free reagent in r²SCAN+rVV10 put 16 of 22 like pairs (73%) in the measured order, where the mark was 75% and chance gives 50%. No other reagent or sort of surface was tested. Si(CH₃)₄, which doesn't react, lay above SiCl₄ on 5 of the 5 fluorides that have both values, where the mark was 5 of 6. No single step's measured barrier was found.", "A search with twice the effort and another seed led DFT to a highest saddle or a product over 0.1 eV lower in 8 of 28 repeated cases (by up to 1.19 eV), and to another sort of outcome in 3. On bare oxides alone, it found a lower one in 4 of 7. A finer k-mesh changed 14 cases' energies by 0.003 eV on average (0.4% of their mean size), and by at most 0.01.", "Molecules and crystals passed our check of the changes between like cases, against measured or tabulated enthalpies, which include the vibrations that these energies lack. r²SCAN+rVV10's mean errors, with their shares of the enthalpies' mean size, were 0.17 eV (5%) for 19 sublimations of halides, 0.10 eV (9%) for 13 gaseous dimers and adducts, 0.31 eV (33%) for 9 gas reactions that each exchange two to four F for Cl (half of it from InF₃ alone) and 0.33 eV (35%) for 4 reactions that form gaseous acetylacetonates. In the first two groups its values mostly lie above the enthalpies. On r²SCAN+rVV10's structures the four shares were 4, 8, 50 and 52% in HSE06-D3(BJ); 11, 10, 39 and 46% in rev-vdW-DF2; 43, 42, 41 and 53% in RPBE; 4, 5, 35 and 24% in ωB97M-V.", "Energies are electronic ones, extrapolated to no smearing, with no zero-point, thermal or entropy terms and no spin–orbit coupling. They hold for this slab and coverage, and the slab's size wasn't varied for this case."], "doubts": ["This is one patch of 1.2 nm² of one glass, whose sites differ from each other and from other patches'.", "Some of these results are doubtful; see the notes after them."], "reacting_bonds": {"site_and_mechanism": "Zn goes to a terminal F of the same Hf atom", "bonds_to_form": ["C106–Hf55", "Zn98–F97"], "bonds_to_break": ["Zn98–C106"], "bonds_free_to_break_or_stay": ["F97–Hf55"]}, "outcome": "One saddle was found on the path. The step's largest rise is from the adsorbed complex to the products apart.", "values": [{"quantity": "barrier", "definition": "The energy of the saddle less that of the adsorbed complex. The path itself starts 0.61 eV above the latter, and no barrier between those two was calculated.", "eV": {"r²SCAN+rVV10": 1.12, "HSE06-D3(BJ)": 1.38, "rev-vdW-DF2": 1.18, "RPBE": 1.04, "ωB97M-V": 1.11}, "agreement": "The slab's 4 methods with dispersion span 0.27 eV, or 24% of r²SCAN+rVV10's value.", "zero_point_term_to_add_eV": {"r²SCAN+rVV10": -0.02}}, {"quantity": "saddle's energy from the gas", "definition": "The energy of the saddle less that of the reactants apart. It's negative where the saddle lies below the gas's level.", "eV": {"r²SCAN+rVV10": -0.08, "HSE06-D3(BJ)": 0.11, "rev-vdW-DF2": 0.38, "RPBE": 1.54, "ωB97M-V": -0.04}, "agreement": "The slab's 4 methods with dispersion disagree on the sign, and span 0.46 eV. RPBE, without dispersion, has the opposite sign to r²SCAN+rVV10."}, {"quantity": "reverse barrier", "definition": "The energy of the saddle less that of the path's end.", "eV": {"r²SCAN+rVV10": 0.16, "HSE06-D3(BJ)": 0.32, "rev-vdW-DF2": 0.27, "RPBE": 0.6, "ωB97M-V": 0.2}, "agreement": "The slab's 4 methods with dispersion span 0.16 eV, or 100% of r²SCAN+rVV10's value.", "zero_point_term_to_add_eV": {"r²SCAN+rVV10": 0.0}}, {"quantity": "largest rise", "definition": "Each method's own largest rise from one state to a later one, between the reactants and the products, among the states that it calculated. In r²SCAN+rVV10 it's from the adsorbed complex to the products apart.", "eV": {"r²SCAN+rVV10": 2.25, "HSE06-D3(BJ)": 2.25, "rev-vdW-DF2": 1.81, "RPBE": 1.54, "ωB97M-V": 2.18}, "agreement": "The slab's 4 methods with dispersion span 0.44 eV, or 20% of r²SCAN+rVV10's value."}, {"quantity": "adsorption energy", "definition": "The energy of the adsorbed complex less that of the reactants apart. It's negative where the gas binds, before it reacts. Only places near the reacting sites were searched.", "eV": {"r²SCAN+rVV10": -1.21, "HSE06-D3(BJ)": -1.27, "rev-vdW-DF2": -0.79, "RPBE": 0.5, "ωB97M-V": -1.15}, "agreement": "The slab's 4 methods with dispersion agree on the sign, and span 0.48 eV, or 40% of r²SCAN+rVV10's value. RPBE, without dispersion, has the opposite sign to r²SCAN+rVV10."}, {"quantity": "reaction energy", "definition": "The energy of the products apart less that of the reactants apart. It's negative where the step releases energy. The surface after was relaxed from this path's end, and may not be in its lowest form.", "eV": {"r²SCAN+rVV10": 1.04, "HSE06-D3(BJ)": 0.98, "rev-vdW-DF2": 1.02, "RPBE": 1.19, "ωB97M-V": 1.04}, "agreement": "The slab's 4 methods with dispersion agree on the sign, and span 0.06 eV, or 6% of r²SCAN+rVV10's value. RPBE, without dispersion, has the same sign as r²SCAN+rVV10."}, {"quantity": "reaction energy before anything leaves", "definition": "The energy of the path's end less that of the reactants apart.", "eV": {"r²SCAN+rVV10": -0.24, "HSE06-D3(BJ)": -0.21, "rev-vdW-DF2": 0.12, "RPBE": 0.94, "ωB97M-V": -0.24}, "agreement": "The slab's 4 methods with dispersion disagree on the sign, and span 0.36 eV, or 150% of r²SCAN+rVV10's value. RPBE, without dispersion, has the opposite sign to r²SCAN+rVV10."}, {"quantity": "desorption energy of what leaves", "definition": "The energy of the products apart less that of the path's end. It includes the surface's relaxation afterwards, and no barrier to it was searched for.", "eV": {"r²SCAN+rVV10": 1.28, "HSE06-D3(BJ)": 1.2, "rev-vdW-DF2": 0.9, "RPBE": 0.25, "ωB97M-V": 1.28}, "agreement": "The slab's 4 methods with dispersion agree on the sign, and span 0.38 eV, or 30% of r²SCAN+rVV10's value. RPBE, without dispersion, has the same sign as r²SCAN+rVV10."}, {"quantity": "reaction energy once the surface has settled", "definition": "The same equation's energy, with the surface after in the lowest form that a separate search found for the ligand on that atom. It was relaxed by DFT, at a cutoff of 570 eV throughout, and no path to it was calculated. This record's doubts don't cover that form. It counts from the lower form of the starting surface, and not from the path's own. Any moves count from a rebuilt surface, 0.21 eV below the prepared one in r²SCAN+rVV10, in which the Hf atom has 5 F and 1 O as neighbours. An O and an F beside that atom have traded sites.", "eV": {"r²SCAN+rVV10": 1.09, "rev-vdW-DF2": 1.08, "RPBE": 1.2, "HSE06-D3(BJ)": 1.04, "ωB97M-V": 1.07}, "agreement": "The slab's 4 methods with dispersion agree on the sign, and span 0.05 eV, or 5% of r²SCAN+rVV10's value. RPBE, without dispersion, has the same sign as r²SCAN+rVV10."}], "rate_constants": {"about": "log₁₀ of rates in s⁻¹ over one saddle at one site, by harmonic transition-state theory. Each takes its method's energies, and r²SCAN+rVV10's quantum vibrations of the atoms that the zero-point terms cover, with those under 50 cm⁻¹ raised to that. The spread is that of the methods with dispersion. It isn't the whole error, since tunnelling, other paths, anharmonic motion and the other atoms' entropy are left out. None is given where a barrier is too low for the theory, or from a molecule that the method binds by under 3kT. They haven't been checked against measurements, and aren't rates of growth or etching.", "tables": [{"of": "From the adsorbed complex over the saddle. The molecule can desorb instead, so this doesn't rank gases by how readily they react. The products lie above this saddle, so the whole step can be far slower.", "rates": [{"celsius": 150, "log10_per_second": {"r²SCAN+rVV10": -1.3, "HSE06-D3(BJ)": -4.3, "rev-vdW-DF2": -2.0, "RPBE": null, "ωB97M-V": -1.2}, "spread_in_decades": 3.1}, {"celsius": 250, "log10_per_second": {"r²SCAN+rVV10": 1.2, "HSE06-D3(BJ)": -1.3, "rev-vdW-DF2": 0.7, "RPBE": null, "ωB97M-V": 1.3}, "spread_in_decades": 2.6}, {"celsius": 350, "log10_per_second": {"r²SCAN+rVV10": 2.9, "HSE06-D3(BJ)": 0.8, "rev-vdW-DF2": 2.5, "RPBE": null, "ωB97M-V": 3.0}, "spread_in_decades": 2.2}]}, {"of": "Backwards from the path's end over the saddle. The molecule can desorb instead, so this doesn't rank gases by how readily they react.", "rates": [{"celsius": 150, "log10_per_second": {"r²SCAN+rVV10": 10.3, "HSE06-D3(BJ)": 8.4, "rev-vdW-DF2": 9.0, "RPBE": 5.1, "ωB97M-V": 9.8}, "spread_in_decades": 1.9}, {"celsius": 250, "log10_per_second": {"r²SCAN+rVV10": 10.7, "HSE06-D3(BJ)": 9.1, "rev-vdW-DF2": 9.7, "RPBE": 6.5, "ωB97M-V": 10.3}, "spread_in_decades": 1.6}, {"celsius": 350, "log10_per_second": {"r²SCAN+rVV10": 11.0, "HSE06-D3(BJ)": 9.6, "rev-vdW-DF2": 10.1, "RPBE": 7.4, "ωB97M-V": 10.6}, "spread_in_decades": 1.4}]}]}, "states": {"about": "All of these are r²SCAN+rVV10's, unless a key names another method. An atom's number is its place in the cell, and a bonded neighbour is any atom within about 1.3 times the sum of the covalent radii, which at a saddle can be a mere contact. Energies count from the surface before the step, with any arriving gas far away. An imaginary wavenumber is from DFT's curvature along a direction that the optimiser's model gave, so its size is a lower limit. Stiff vibrations are the harmonic ones above 1300 cm⁻¹, of the atoms around the reacting bonds alone. A slab's gap and edges are those of the whole thin slab at its k-points, surface states and underside included, so they aren't the material's own. Where a molecule has no bound empty level, its LUMO is a state of its box. The dipole is the whole cell's, and is positive where its positive end is on top.", "in_order": [{"state": "the surface before the step", "is": "a minimum", "lengths_Å": {"F97–Hf55": 1.89}, "bonded_neighbours_Å": {"Hf55": "F97 1.89, F72 2.06, F96 2.09, F70 2.15, F94 2.16, O81 1.96", "F97": "Hf55 1.89"}, "bader_charges_e": {"Hf55": 2.81, "F97": -0.69}, "gap_eV": {"r²SCAN+rVV10": 4.34, "HSE06-D3(BJ)": 5.45}, "band_edges_from_the_vacuum_eV": {"r²SCAN+rVV10": {"highest_filled": -7.09, "lowest_empty": -2.74}, "HSE06-D3(BJ)": {"highest_filled": -7.78, "lowest_empty": -2.34}}, "dipole_e_Å": -0.4}, {"state": "the arriving gas", "is": "a molecule of ZnC₄H₁₀", "lengths_Å": {"Zn98–C106": 1.93}, "bonded_neighbours_Å": {"Zn98": "C99 1.93, C106 1.93", "C106": "H108 1.10, H109 1.10, C107 1.53, Zn98 1.93"}, "bader_charges_e": {"Zn98": 0.78, "C106": -0.31}, "homo_lumo_gap_eV": {"r²SCAN+rVV10": 5.2, "HSE06-D3(BJ)": 5.56}}, {"state": "the adsorbed complex", "is": "a minimum off the path, the lowest that was found with the gas whole, which may lie at another site", "energy_eV": -1.21, "lengths_Å": {"Zn98–C106": 1.95, "Zn98–Hf74": 2.97, "C99–Hf74": 2.57}, "bonded_neighbours_Å": {"Hf74": "O51 1.97, O66 2.04, O58 2.05, F82 2.18, F72 2.23, F95 2.26, H101 2.27, C99 2.57", "Zn98": "C106 1.95, C99 2.01, Hf73 3.25", "C99": "H102 1.10, H101 1.10, C100 1.53, Zn98 2.01, Hf74 2.57", "C106": "H108 1.10, H109 1.10, C107 1.53, Zn98 1.95"}, "bader_charges_e": {"Hf74": 2.71, "Zn98": 0.91, "C99": -0.47, "C106": -0.31, "sum over the atoms from the gas": 0.11}, "gap_eV": {"r²SCAN+rVV10": 3.9, "HSE06-D3(BJ)": 4.81}, "dipole_e_Å": -0.3, "other_bonds_since_the_reactants": "Hf73–Zn98, Hf74–C99 and Hf74–H101 formed, and Hf74–F77 parted"}, {"state": "the path's start", "is": "a minimum", "energy_eV": -0.6, "lengths_Å": {"C106–Hf55": 2.91, "Zn98–F97": 2.33, "Zn98–C106": 1.97, "F97–Hf55": 1.95}, "other_bonds_since_the_reactants": "Hf55–Zn98 and Hf55–H108 formed"}, {"state": "the saddle", "is": "a saddle", "energy_eV": -0.08, "lengths_Å": {"C106–Hf55": 2.29, "Zn98–F97": 1.85, "Zn98–C106": 2.67, "F97–Hf55": 2.18}, "angles_deg": {"Zn98–C106–Hf55": 75, "F97–Hf55–C106": 76, "C106–Zn98–F97": 73, "Hf55–F97–Zn98": 98}, "imaginary_wavenumber_per_cm": 52, "bonded_neighbours_Å": {"Hf55": "O81 2.02, F72 2.10, F96 2.10, F94 2.13, F70 2.14, F97 2.18, C106 2.29", "F97": "Zn98 1.85, Hf55 2.18", "Zn98": "F97 1.85, C99 1.91", "C106": "H109 1.10, H108 1.11, C107 1.53, Hf55 2.29"}, "bader_charges_e": {"Hf55": 2.73, "F97": -0.75, "Zn98": 1.06, "C106": -0.47}, "gap_eV": {"r²SCAN+rVV10": 3.74, "HSE06-D3(BJ)": 4.76}, "dipole_e_Å": 0.19}, {"state": "the path's end", "is": "a minimum", "energy_eV": -0.24, "lengths_Å": {"C106–Hf55": 2.24, "Zn98–F97": 1.93, "Zn98–C106": 4.41, "F97–Hf55": 2.04}, "bonded_neighbours_Å": {"Hf55": "F97 2.04, F70 2.09, F96 2.16, F94 2.20, F72 2.28, O81 2.07, C106 2.24", "F97": "Zn98 1.93, Hf55 2.04", "Zn98": "C99 1.92, F97 1.93, F95 1.98", "C106": "H108 1.10, H109 1.11, C107 1.52, Hf55 2.24"}, "bader_charges_e": {"Hf55": 2.71, "F97": -0.75, "Zn98": 1.08, "C106": -0.4}, "gap_eV": {"r²SCAN+rVV10": 3.07, "HSE06-D3(BJ)": 4.05}, "dipole_e_Å": -0.12, "other_bonds_since_the_reactants": "F95–Zn98 formed, and Hf74–F95 parted"}, {"state": "the surface after the step", "is": "a minimum", "lengths_Å": {"C106–Hf55": 2.19}, "bonded_neighbours_Å": {"Hf55": "O81 1.96, F72 2.06, F96 2.11, F70 2.14, F94 2.18, C106 2.19", "C106": "H109 1.10, H108 1.10, C107 1.53, Hf55 2.19"}, "bader_charges_e": {"Hf55": 2.63, "C106": -0.43}, "gap_eV": {"r²SCAN+rVV10": 3.79, "HSE06-D3(BJ)": 4.79}, "band_edges_from_the_vacuum_eV": {"r²SCAN+rVV10": {"highest_filled": -6.15, "lowest_empty": -2.36}, "HSE06-D3(BJ)": {"highest_filled": -6.75, "lowest_empty": -1.96}}, "dipole_e_Å": -0.15}, {"state": "the leaving gas", "is": "a molecule of ZnC₂H₅F", "lengths_Å": {"Zn98–F97": 1.74}, "stiff_vibrations_per_cm": [1447, 3029, 3066], "bonded_neighbours_Å": {"F97": "Zn98 1.74", "Zn98": "F97 1.74, C99 1.90"}, "bader_charges_e": {"F97": -0.72, "Zn98": 0.99}, "homo_lumo_gap_eV": {"r²SCAN+rVV10": 6.21, "HSE06-D3(BJ)": 6.72}}]}, "structures": {"about": "Positions in Å of the reacting groups and the atoms that hold them, with the vacuum along +z. The minima and saddles are r²SCAN+rVV10's. The slab is periodic in its plane, so two bonded atoms may be printed a cell apart.", "the path's start": "Hf55 4.58 5.54 16.82; F70 6.76 5.46 16.81; F72 5.18 3.57 16.80; O81 3.38 5.27 15.33; F94 3.17 7.13 17.07; F95 2.82 2.63 16.85; F96 5.51 7.18 15.84; F97 3.50 4.89 18.32; Zn98 5.44 4.47 19.56; C99 5.36 2.62 20.12; C100 5.07 1.60 19.01; H101 4.59 2.55 20.88; H102 6.30 2.36 20.62; H103 5.87 1.61 18.26; H104 4.10 1.80 18.55; H105 5.03 0.57 19.38; C106 5.70 6.42 19.36; C107 4.86 7.07 20.47; H108 5.48 6.98 18.43; H109 6.77 6.63 19.50; H110 5.10 6.66 21.45; H111 3.79 6.90 20.30; H112 5.01 8.15 20.52", "the saddle": "Hf55 4.60 5.60 16.84; F70 6.74 5.43 16.78; F72 5.07 3.56 16.98; O81 3.33 5.26 15.30; F94 3.22 7.20 17.02; F95 2.85 2.47 16.91; F96 5.53 7.19 15.83; F97 2.84 4.83 17.85; Zn98 3.69 3.65 18.97; C99 4.40 2.23 20.04; C100 5.12 1.24 19.12; H101 3.60 1.73 20.60; H102 5.09 2.66 20.77; H103 5.91 1.73 18.54; H104 4.41 0.74 18.45; H105 5.60 0.43 19.67; C106 5.04 5.95 19.06; C107 4.00 6.33 20.11; H108 5.58 6.88 18.77; H109 5.84 5.33 19.49; H110 3.49 5.45 20.54; H111 3.21 6.95 19.68; H112 4.42 6.86 20.97", "the path's end": "Hf55 4.58 5.52 17.01; F70 6.61 5.16 16.65; F72 4.88 3.26 17.22; O81 3.31 5.25 15.40; F94 3.06 7.09 17.10; F95 2.21 2.86 17.11; F96 5.47 7.06 15.79; F97 3.33 4.84 18.46; Zn98 3.18 2.95 18.84; C99 3.68 1.59 20.10; C100 4.93 0.84 19.63; H101 2.84 0.90 20.23; H102 3.86 2.06 21.07; H103 5.77 1.50 19.45; H104 4.73 0.27 18.72; H105 5.25 0.10 20.37; C106 5.41 6.75 18.68; C107 4.51 7.63 19.55; H108 6.28 7.33 18.35; H109 5.84 5.94 19.30; H110 3.64 7.08 19.90; H111 4.13 8.48 18.97; H112 5.03 8.04 20.43"}, "notes_on_the_results": {"doubts": ["The path's start lies 0.61 eV above the adsorbed complex. No path up to it was converged, so a higher saddle may lie there.", "In the adsorbed complex, from which the barrier counts, the gas is bonded to Hf73 and Hf74 and not to the reacting site. It binds there by 1.21 eV in r²SCAN+rVV10, so much of that value may be its release, and not the reaction's own barrier."]}, "run_times": ["search for a molecule's low forms with the learned potential OrbMol-v2, 2 runs (9 to 15 atoms): 17 to 43 s each on 8 vCPUs (AMD EPYC, Intel Xeon).", "search for the step's paths with the learned potential PET-MAD and D3(BJ) (112 atoms): 4,004 s on 16 vCPUs (AMD EPYC).", "r²SCAN+rVV10 relaxation, with the learned potential PET-MAD choosing the steps, 12 runs (97 to 112 atoms): 52 to 188 s each on 16 vCPUs (AMD EPYC, AMD EPYC 9755, Intel Xeon).", "r²SCAN+rVV10 single point, with a search for lower electronic states, 15 runs (97 to 112 atoms): 106 to 535 s each on 16 vCPUs (AMD EPYC, AMD EPYC 9755, Intel Xeon, Intel Xeon Platinum 8259CL).", "r²SCAN+rVV10 relaxation of a molecule in the DFT code, with the learned potential PET-MAD choosing the steps, 3 runs (9 to 15 atoms): 20 to 74 s each on 8 vCPUs (AMD EPYC, Intel Xeon).", "r²SCAN+rVV10 single point of a molecule in the DFT code, with a search for lower electronic states, 5 runs (9 to 15 atoms): 26 to 74 s each on 8 vCPUs (AMD EPYC, Intel Xeon).", "r²SCAN+rVV10 search for saddles and their ends in the DFT code, with the learned potential PET-MAD choosing the steps (112 atoms): 1,006 s on 16 vCPUs (AMD EPYC).", "rev-vdW-DF2 single point of a molecule in the DFT code, with a search for lower electronic states, 4 runs (9 to 15 atoms): 27 to 80 s each on 8 vCPUs (AMD EPYC, Intel Xeon).", "RPBE single point of a molecule in the DFT code, with a search for lower electronic states, 4 runs (9 to 15 atoms): 18 to 46 s each on 8 vCPUs (AMD EPYC, Intel Xeon).", "HSE06-D3(BJ) single point of a molecule in the DFT code, with a search for lower electronic states, 2 runs (9 to 15 atoms): 78 to 109 s each on 8 vCPUs (Intel Xeon).", "ωB97M-V single point of a molecule in the DFT code, with a search for lower electronic states, 2 runs (9 to 15 atoms): 191 to 236 s each on 8 vCPUs (Intel Xeon).", "rev-vdW-DF2 single point, with a search for lower electronic states, 3 runs (97 to 103 atoms): 85 to 135 s each on 16 vCPUs (AMD EPYC, AMD EPYC 9755).", "RPBE single point, with a search for lower electronic states, 3 runs (97 to 103 atoms): 62 to 106 s each on 16 vCPUs (AMD EPYC, AMD EPYC 9755).", "HSE06-D3(BJ) single point, with a search for lower electronic states, 3 runs (97 to 103 atoms): 20 to 22 s each on one H100.", "ωB97M-V single point, with a search for lower electronic states, 3 runs (97 to 103 atoms): 49 to 55 s each on one H100.", "rev-vdW-DF2 single points on 4 structures in the DFT code, with a search for lower electronic states (112 atoms): 580 s on 16 vCPUs (Intel Xeon).", "RPBE single points on 4 structures in the DFT code, with a search for lower electronic states (112 atoms): 563 s on 16 vCPUs (Intel Xeon).", "HSE06-D3(BJ) single points on 4 structures in the DFT code, with a search for lower electronic states (112 atoms): 2,268 s on 16 vCPUs (AMD EPYC).", "ωB97M-V single points on 4 structures in the DFT code, with a search for lower electronic states (112 atoms): 12,580 s on 16 vCPUs (Intel Xeon).", "r²SCAN+rVV10 force constants by finite differences in the DFT code, 5 runs (97 to 112 atoms): 639 to 2,329 s each on 16 vCPUs (AMD EPYC, Intel Xeon).", "r²SCAN+rVV10 force constants by finite differences in the DFT code, 2 runs (9 to 15 atoms): 106 to 539 s each on 8 vCPUs (AMD EPYC, Intel Xeon).", "search for bound states with the learned potential PET-MAD and D3(BJ) (112 atoms): 306 s on 16 vCPUs (Intel Xeon).", "search for low forms with the learned potential PET-MAD and D3(BJ), 2 runs (92 to 103 atoms): 851 to 3,118 s each on 16 vCPUs (AMD EPYC).", "search for low forms with the learned potential PET-MAD and D3(BJ), 2 runs (92 to 97 atoms): 1,340 to 1,864 s each on 32 vCPUs (AMD EPYC, Intel Xeon).", "r²SCAN+rVV10 relaxation of a molecule in the DFT code, with the learned potential OrbMol-v2 choosing the steps, 2 runs (9 to 15 atoms): 21 s each on 16 vCPUs (AMD EPYC).", "HSE06-D3(BJ) single point of a molecule in the DFT code, with a search for lower electronic states, 2 runs (9 to 15 atoms): 10 to 13 s each on one H200.", "ωB97M-V single point of a molecule in the DFT code, with a search for lower electronic states, 2 runs (9 to 15 atoms): 15 to 20 s each on one H200."]}